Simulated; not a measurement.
{"formula": "CdCr2Se4", "space_group": "Fd-3m", "property": "the elastic constants, and the bulk, shear and Young's moduli", "method": {"name": "small strains, starting from the crystal as relaxed in revTPSS", "program": "VASP 6.6.1", "run_in": "revTPSS", "as_run": ["VASP strained the relaxed crystal, in revTPSS."], "in_general": "The cell is strained slightly along each independent direction, its atoms are relaxed, and the elastic constants are read from the stresses, in the ground state's own method and magnetic order. The moduli are Hill's means for a dense polycrystal at 0 K. They say how a perfect crystal gives at first, and nothing of when it yields or breaks. Our DFT code, VASP or ABINIT gives the forces and stresses, and our own scripts fit the constants to them. Outside our DFT code they also relax the atoms, and they correct VASP's stress for its cutoff."}, "notes": ["VASP strained the relaxed crystal, in revTPSS."], "caution": "Some of these results are doubtful; see the notes after them.", "structure": {"origin_choice": 2, "cell": {"a": 10.773}, "sites": [["Cd", "8a", 0.125, 0.125, 0.125], ["Cr", "16d", 0.5, 0.5, 0.5], ["Se", "32e", 0.2651, 0.2651, 0.2651]], "relaxed_in": "revTPSS", "starting_structure": "a measured one from the Crystallography Open Database"}, "values": {"bulk_modulus_in_GPa": 71, "shear_modulus_in_GPa": 24, "Young's_modulus_in_GPa": 66}, "notes_on_the_results": {"notes": ["Elastic constants in GPa (atoms relaxed under strains of about 1%): C₁₁ = 91.8, C₁₂ = 60.9, C₄₄ = 33.1.", "A polycrystal, by Hill's mean: bulk modulus 71.2 GPa, shear modulus 24.4 GPa, Young's modulus 65.6 GPa, Poisson's ratio 0.35.", "The constants are rough, as the moments change abruptly under strain."], "on_the_method": {"caveats": ["The constants are rough, as the moments change abruptly under strain."]}}, "run_times": {"this_calculation": ["The learned potential PET-OMat, finite-difference Hessian to precondition DFT's relaxation, 3 runs (14 atoms): 9 to 11 s each on 4 vCPUs (AMD EPYC), summing to 29 s.", "VASP, revTPSS relaxation in a fixed cell for the elastic constants, 2 runs (14 atoms, 6×6×6 k-mesh, spin-polarised, 3 steps): 2.6 to 2.9 h each on 32 vCPUs.", "VASP, revTPSS relaxation in a fixed cell for the elastic constants (14 atoms, 6×6×6 k-mesh, spin-polarised, 2 steps): 9.3 min on 16 vCPUs (AMD EPYC).", "Together these used 177 vCPU-hours."]}}